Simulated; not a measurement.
{"formula": "LaPdAu2", "space_group": "Pmmn", "property": "plasma frequency and Fermi velocity", "method": {"name": "r²SCAN", "program": "The DFT code and BoltzTraP2 26.3.1", "known_error": "In our tests on 28 metals, its plasma frequencies missed the measured ones by 13% in the median and were mostly too high, most of all in the magnets Fe and FeSn, at 1.7 and 2.6 times the measured."}, "notes": ["BoltzTraP2 interpolated the bands from 220 irreducible k-points. The sums over the Fermi surface are at 300 K, without spin–orbit coupling. The plasma frequency is Drude's, unscreened. All electrons are taken to have one mean free path λ, which isn't calculated. Correlations that make electrons heavier are left out."], "caution": "The crystal's structure or ground state is in some doubt; see the notes after the results.", "values": {"plasma_frequency_eV": 4.23, "rms_fermi_velocity_1e5_m_per_s": 6.45, "resistivity_times_mean_free_path_1e-16_ohm_m2": 19.1, "lowest_plasma_frequency_eV": 3.62, "highest_plasma_frequency_eV": 4.75, "resistivity_times_mean_free_path_along_best_axis_1e-16_ohm_m2": 17.2, "resistivity_times_mean_free_path_along_worst_axis_1e-16_ohm_m2": 22.6}, "structure": {"origin_choice": 2, "cell": {"a": 5.229, "b": 5.663, "c": 5.642}, "sites": [["La", "2a", 0.25, 0.25, 0.1522], ["Pd", "2b", 0.25, 0.75, 0.2082], ["Au", "4e", 0.25, 0.5006, 0.6625]], "relaxed_in": "r²SCAN", "starting_structure": "a calculated one from the Alexandria database"}, "ground_state": {"method": "r²SCAN", "program": "dft", "energy_above_hull_meV_per_atom": 69, "magnetic_order": "none"}, "notes_on_the_results": {"notes": ["The plasma frequency is 4.75 eV along b, 4.26 along a and 3.62 along c, with a root mean square of 4.23. On their own k-mesh, these sums have 0.34 states per eV and atom at the Fermi level.", "The resistivity times λ is 17.2 × 10⁻¹⁶ Ω m² along a, 18.3 along b and 22.6 along c, with a harmonic mean of 19.1.", "The remaining notes are on the crystal's structure and ground state.", "The crystal lies 69 meV per atom above another structure of this formula, one from Alexandria in space group Cmcm."]}, "run_times": {"this_property": ["r²SCAN single point with band energies (8 atoms, 250 k-points, bands at 91 k-points): 35 s on 4 vCPUs (Intel Xeon).", "r²SCAN single point with band energies, 2 runs (8 atoms, 250 k-points): 16 s (bands at 220 k-points) and 24 s (bands at 320 k-points) on 16 vCPUs (Intel Xeon).", "BoltzTraP2, band interpolation and Boltzmann transport, 2 runs (8 atoms, 5 bands): 5 s (91 irreducible k-points) and 5 s (220 irreducible k-points) on 4 vCPUs (Intel Xeon).", "Together these used 14 vCPU-minutes."]}}